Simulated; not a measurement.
{"formula": "Cs2SrEuSb2", "space_group": "P-4m2", "property": "electric field gradients and quadrupole couplings", "method": {"name": "r²SCAN+rVV10", "program": "dft", "known_error": "In our tests on 74 crystals, none a known magnet or with a U, 83 quadrupole couplings lay typically 10% from the measured ones, but small ones can be far off, and in four salts with nearly degenerate d orbitals Fe's Mössbauer splittings were mostly 1.6 to 3 times too large."}, "notes": ["The gradients are for atoms at rest. Vzz is the tensor's principal value of largest size. A coupling is the size of eQVzz/h, for the isotope's tabulated quadrupole moment Q (Stone, IAEA, INDC(NDS)-0833, 2021).", "Spin–orbit coupling is left out, which can move the gradients at and beside Eu and Sb. In our tests it moved some heavy elements' by next to nothing, and Bi's in Bi₂Se₃ by over half.", "We haven't compared a gradient at Eu with measurement, so the known error doesn't cover it.", "The gradients are those of the magnetic state, whose order, uneven filling of the orbitals or slight distortion can give a site a gradient or an asymmetry that the structure's symmetry forbids. Where it makes a site's atoms differ, the largest is given. An NQR line leaves out the hyperfine field of that order, which would split it.", "The remaining notes are on the crystal's structure and ground state.", "r²SCAN can make the volume of a compound of divalent Eu 5% too small.", "r²SCAN puts europium's filled 4f states too high, so the real gap may be much wider than r²SCAN's.", "With spin–orbit coupling a gap in r²SCAN+rVV10 is usually too narrow, so it needn't be nearer the real one than the gap without.", "r²SCAN+rVV10 can choose the wrong magnetic order, or give one to a crystal that really has none."], "structure": {"cell": {"a": 5.616, "c": 8.792}, "sites": [["Cs", "2g", 0, 0.5, 0.3687], ["Sr", "1a", 0, 0, 0], ["Eu", "1b", 0.5, 0.5, 0], ["Sb", "2g", 0, 0.5, 0.8051]], "relaxed_in": "r²SCAN+rVV10", "starting_structure": "a calculated one from the Open Quantum Materials Database"}, "values": {"sites": {"Cs": {"Vzz_1e21_V_per_m2": -0.57, "asymmetry": 0.52, "isotope": "133Cs", "quadrupole_coupling_size_MHz": 0.047, "highest_NQR_line_MHz": 0.01}, "Sr": {"Vzz_1e21_V_per_m2": 3.32, "asymmetry": 0.0, "isotope": "87Sr", "quadrupole_coupling_size_MHz": 24.5, "highest_NQR_line_MHz": 4.08}, "Eu": {"Vzz_1e21_V_per_m2": 6.6, "asymmetry": 0.0, "isotope": "151Eu", "quadrupole_coupling_size_MHz": 144, "highest_NQR_line_MHz": 43.2}, "Sb": {"Vzz_1e21_V_per_m2": 4.08, "asymmetry": 0.15, "Vzz_axis": "along c", "isotope": "121Sb", "quadrupole_coupling_size_MHz": 53.6, "highest_NQR_line_MHz": 16.0}}}, "ground_state": {"method": "r²SCAN+rVV10", "program": "dft", "energy_above_hull_meV_per_atom": 2, "magnetic_order": "antiferromagnetic"}, "notes_on_the_results": {"notes": ["By Löwdin's projections, Sb's p orbital along the axis of Vzz holds 1.32 electrons, and the two across it 1.36 each on average. These counts move charge from anions to cations, so they compare only between sites with like neighbours, and to about 0.03 electron. In our tests an imbalance of under 0.2 electron followed the gradient poorly."]}, "run_times": {"this_property": ["r²SCAN+rVV10 single point with electric field gradients (12 atoms, 96 k-points, spin-polarised): 57 s on 16 vCPUs (Intel Xeon).", "r²SCAN+rVV10 single point (12 atoms, 96 k-points, spin-polarised): 58 s on 16 vCPUs (Intel Xeon).", "Together these used 31 vCPU-minutes."]}}